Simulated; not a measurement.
{"property": "hyperfine couplings of a paramagnetic defect, as ESR and ENDOR would see them", "host": "wurtzite AlN", "formula": "AlN", "defect": "Mg on a site of Al next to Mg on a site of Al", "symbol": "Mg_Al–Mg_Al", "charge": -1, "spin_S": "1/2", "method": "Every coupling is calculated by DFT, and not measured, in the plane-wave PAW program VASP 6.6.1 (a patched build), with the tensors as in Szász, Hornos, Marsman and Gali (Phys. Rev. B 88, 075202). Each is under its method's name: the screened hybrid HSE06; DD-PBE0, an unscreened hybrid with a share of 1/ε∞ = 0.236 of exact exchange (with ε∞ from r²SCAN in our DFT code); the meta-GGA r²SCAN; or the GGA PBEsol. With less exact exchange a trapped carrier tends to spread further. The cell has 160 sites, on r²SCAN's lattice from our DFT code, with the Γ point alone, a cutoff of 405 eV and the PAW files Al_GW, Mg_pv and N. The starting structure and the spin came from an earlier search over sites, shapes and spins, in r²SCAN and HSE06 in our DFT code. HSE06 relaxed it at that spin, aiming at forces under 0.05 eV/Å. Each method was then made self-consistent at that one structure and spin, from HSE06's orbitals. To show the one k-point's error, which is probably smaller in the hybrids, PBEsol was also run on a 2×2×2 Monkhorst–Pack mesh. The contact term includes VASP's perturbative term for the core's polarisation at N, which VASP finds with a GGA's potential in every method. It leaves out the frozen core's polarisation at Al and Mg. The calculation is scalar-relativistic, with no spin–orbit coupling, and so has no g shift and no orbital term. It has no vibrations either. Nuclear spins, moments and abundances are from EasySpin's table, after Stone (IAEA INDC(NDS)-0658 and 0650).", "lab_check": "For nuclei other than transition-metal guests' own, the method passed its check against 73 measured couplings of 45 centres: HSE06's median error in a coupling's size was 7%, with 65 within 30%. DD-PBE0's was 7%, r²SCAN's 10% and PBEsol's 19%. HSE06's median error in 16 measured quadrupole couplings' sizes was 8%, and 58 of 71 centres had the point group of their source's model. Signs weren't checked, and many of the measured values were read from abstracts or from others' tables. Another 8 measured centres have no finished calculation.", "known_error": "In tests in HSE06 on a few centres, the largest coupling of the atom with the most spin changed by up to 7% in a cell twice as large (5 centres, in SiC, AlN, Si₃N₄ and HfO₂), by up to 3% with a higher cutoff and finer grids (9 centres), and by under 1% when relaxed further (10). In the first two of those tests, weaker couplings changed by up to 11% and 6%. All of those were at the Γ point. For five more centres in smaller cells of InGaZnO₄, In₂O₃ and ZnO, three of them at a mean-value point, the higher cutoff and finer grids changed none by over 4%. In narrower gaps the spin reaches further, and the errors are larger: for Se⁺ in Si, in PBEsol, 512 sites on a mesh changed the nearest Si's coupling by about 20%, and a weaker one by over a factor of two. Each PAW file was tested on a few small radicals or free ions, against all-electron X2C in PySCF in the same functional, with the coupling's operator by our own code. Each isotope below has VASP's error in a for the worst test with s-like spin, and for the worst with pure p or d spin, whose a comes from polarisation alone, where there was such a test. Those errors are percentages of the all-electron HSE06 value, and a positive one lies on the side away from zero. With p or d spin, much of r²SCAN's and PBEsol's difference from HSE06 in a is this error in the core's treatment, so b and the atoms' spins compare the functionals more fairly. The field gradients weren't tested in that way. Quadrupole couplings of B, Zn, Ga, Ge and In may be somewhat off. Searching 61 defects again, with three times the random moves, found a lower state at 7 of their 183 stable charges (4%).", "definitions": "Couplings are for H = S·A·I, with the state's whole spin S, and include the sign of the isotope's magnetic moment. The isotropic part a is the contact term. The axial part b is half of the dipolar principal value of largest size, so an axial tensor has a + 2b along its axis and a − b across it. At g = 2, 28.0 MHz splits a line by 1 mT. Vzz is the electric field gradient's principal value of largest size, and η is |Vxx − Vyy|/|Vzz|. In the methods other than HSE06, b and Vzz are from the principal values whose axes lie nearest to HSE06's. An atom's spin is the net spin, in electrons, of all the space that is nearer to it than to any other atom, so a vacancy's is shared among its neighbours. The parts by angular momentum are those within its PAW sphere, which misses much of a diffuse orbital and can take in some of a neighbour's. Places are in Å from the defect's middle. They and the axes are in the Cartesian frame of the primitive cell below. A small v is a vacancy.", "notes": ["The quadrupole coupling of Al may be somewhat too small, through its PAW file."], "structure_in_HSE06": {"in_words": "One Mg lies on a 4-fold site of Al, with 4 N at 2.00 to 2.07 Å. One Mg lies on a 4-fold site of Al, with 4 N at 1.99 to 2.14 Å. Those two atoms are 3.11 Å apart.", "atoms_as_element_x_y_z_spin": ["Mg -0.79 -0.46 1.26 0.01", "Mg 0.79 0.46 -1.26 0.02", "N -0.87 -0.51 -1.78 0.00", "N -2.41 0.55 0.68 0.00", "N -0.73 -2.37 0.68 0.00", "N 2.48 -0.49 -1.78 0.04", "N 0.82 2.40 -1.78 0.04", "N -0.71 -0.41 3.32 0.08", "N 0.97 0.56 0.87 0.71"]}, "spin_on_all_atoms_by_element": {"HSE06": {"Al": 0.0, "Mg": 0.03, "N": 0.97}, "DD-PBE0": {"Al": 0.0, "Mg": 0.03, "N": 0.97}, "r²SCAN": {"Al": 0.0, "Mg": 0.03, "N": 0.98}, "PBEsol": {"Al": 0.01, "Mg": 0.03, "N": 0.96}, "PBEsol on the mesh": {"Al": 0.01, "Mg": 0.03, "N": 0.96}}, "isotopes": {"²⁵Mg": {"I": "5/2", "γ/2π_MHz/T": -2.608, "Q_barn": 0.199, "natural_abundance_percent": 10.0, "tests_on_radicals": {"with s-like spin": {"all_electron_a_in_HSE06_MHz": -177, "VASP's_error_percent": {"HSE06": 0, "r²SCAN": -6, "PBEsol": 0}}, "VASP's_error_in_b_in_HSE06_percent": 1}}, "¹⁴N": {"I": "1", "γ/2π_MHz/T": 3.078, "Q_barn": 0.02044, "natural_abundance_percent": 99.632, "tests_on_radicals": {"with s-like spin": {"all_electron_a_in_HSE06_MHz": 127, "VASP's_error_percent": {"HSE06": 2, "r²SCAN": 13, "PBEsol": 5}}, "with pure p spin": {"all_electron_a_in_HSE06_MHz": 26.2, "VASP's_error_percent": {"HSE06": 6, "r²SCAN": 67, "PBEsol": 22}}, "VASP's_error_in_b_in_HSE06_percent": 3}}, "²⁷Al": {"I": "5/2", "γ/2π_MHz/T": 11.103, "Q_barn": 0.1466, "natural_abundance_percent": 100.0, "tests_on_radicals": {"with s-like spin": {"all_electron_a_in_HSE06_MHz": 640, "VASP's_error_percent": {"HSE06": -1, "r²SCAN": -5, "PBEsol": 0}}, "with pure p spin": {"all_electron_a_in_HSE06_MHz": -118, "VASP's_error_percent": {"HSE06": 4, "r²SCAN": 11, "PBEsol": -4}}, "VASP's_error_in_b_in_HSE06_percent": 0}}}, "about_the_shells": "No symmetry was imposed on the runs. The approximate point group has those of the crystal's operations that keep the nearby atoms within 0.07 Å (0.2 Å in a flexible network, if its bonds match), and the main spins and their couplings within 15%, in HSE06 or on a mesh if one was run. Spins and tensors are averaged over it, since the supercell and its k-point often have less symmetry than the defect. Where they split like nuclei by more than that, the group found is too low. A shell is the nuclei of one element that lie about as far from the defect's middle and whose principal values match within about 5% of the largest, by symmetry or by chance. Its values are their mean, and its place, neighbours and axis are those of one of them. Only the defect's own atoms, those with the most spin and the most strongly coupled are given, and none that lies nearly as close to the defect's image in the next cell. The values are for one frozen structure, whose spin can be gathered on fewer atoms than ESR finds. A real centre that hops or tunnels between like distortions shows their average, and one on another of the host's sites may differ.", "approximate_point_group": "Cs", "shells": [{"nucleus": "²⁵Mg", "count": 1, "role": "the defect's own", "place_Å": "0.79 0.46 -1.26", "from_the_nearest_atom_with_the_most_spin_Å": 2.14, "neighbours": "4 N at 1.99 to 2.14 Å", "spin_on_each_atom": {"HSE06": 0.021, "DD-PBE0": 0.021, "r²SCAN": 0.019, "PBEsol": 0.018, "PBEsol on the mesh": 0.019}, "spin_in_its_sphere_in_HSE06": {"s": -0.002, "p": 0.006, "d": 0.005}, "isotropic_a_MHz": {"HSE06": 4.97, "DD-PBE0": 4.98, "r²SCAN": 4.92, "PBEsol": 3.63, "PBEsol on the mesh": 3.8}, "axial_b_MHz": {"HSE06": -1.78, "DD-PBE0": -1.77, "r²SCAN": -1.64, "PBEsol": -1.32, "PBEsol on the mesh": -1.41}, "principal_values_in_HSE06_MHz": [6.78, 6.73, 1.41], "axis_of_b_in_HSE06": "0.04 0.02 1.00", "quadrupole_coupling_eQVzz/h_MHz": {"HSE06": 16.7, "DD-PBE0": 16.5, "r²SCAN": 15.6, "PBEsol": 13.2, "PBEsol on the mesh": 13.6}, "η_in_HSE06": 0.2}, {"nucleus": "²⁵Mg", "count": 1, "role": "the defect's own", "place_Å": "-0.79 -0.46 1.26", "from_the_nearest_atom_with_the_most_spin_Å": 2.07, "neighbours": "4 N at 2.00 to 2.07 Å", "spin_on_each_atom": {"HSE06": 0.009, "DD-PBE0": 0.009, "r²SCAN": 0.008, "PBEsol": 0.01, "PBEsol on the mesh": 0.009}, "spin_in_its_sphere_in_HSE06": {"s": -0.002, "p": 0.003, "d": 0.003}, "isotropic_a_MHz": {"HSE06": 4.6, "DD-PBE0": 4.59, "r²SCAN": 4.45, "PBEsol": 3.28, "PBEsol on the mesh": 3.16}, "axial_b_MHz": {"HSE06": -1.21, "DD-PBE0": -1.2, "r²SCAN": -1.08, "PBEsol": -0.85, "PBEsol on the mesh": -0.83}, "principal_values_in_HSE06_MHz": [5.88, 5.74, 2.18], "axis_of_b_in_HSE06": "0.84 0.48 -0.25", "quadrupole_coupling_eQVzz/h_MHz": {"HSE06": 9.48, "DD-PBE0": 9.43, "r²SCAN": 9.2, "PBEsol": 8.41, "PBEsol on the mesh": 8.51}, "η_in_HSE06": 0.76}, {"nucleus": "¹⁴N", "count": 1, "role": "the one with the most spin in HSE06", "place_Å": "0.97 0.56 0.87", "neighbours": "2 Al at 1.86 Å and 2 Mg at 2.07 to 2.14 Å", "spin_on_each_atom": {"HSE06": 0.712, "DD-PBE0": 0.708, "r²SCAN": 0.64, "PBEsol": 0.503, "PBEsol on the mesh": 0.513}, "spin_in_its_sphere_in_HSE06": {"s": 0.015, "p": 0.463}, "isotropic_a_MHz": {"HSE06": 15.7, "DD-PBE0": 15.1, "r²SCAN": 33.6, "PBEsol": 9.99, "PBEsol on the mesh": 10.1}, "core's_part_of_a_in_HSE06_MHz": -32.8, "axial_b_MHz": {"HSE06": 33.1, "DD-PBE0": 33.0, "r²SCAN": 30.5, "PBEsol": 23.2, "PBEsol on the mesh": 23.7}, "principal_values_in_HSE06_MHz": [82.0, -17.7, -17.2], "axis_of_b_in_HSE06": "-0.40 -0.23 0.89", "quadrupole_coupling_eQVzz/h_MHz": {"HSE06": 5.79, "DD-PBE0": 5.77, "r²SCAN": 5.19, "PBEsol": 3.98, "PBEsol on the mesh": 4.08}, "η_in_HSE06": 0.16}, {"nucleus": "²⁷Al", "count": 2, "place_Å": "2.45 -0.45 1.35", "from_the_nearest_atom_with_the_most_spin_Å": 1.86, "neighbours": "4 N at 1.86 to 1.89 Å", "spin_on_each_atom": {"HSE06": -0.003, "DD-PBE0": -0.002, "r²SCAN": -0.004, "PBEsol": 0.0, "PBEsol on the mesh": 0.0}, "spin_in_its_sphere_in_HSE06": {"s": -0.003, "p": -0.006, "d": 0.004}, "isotropic_a_MHz": {"HSE06": -26.2, "DD-PBE0": -26.0, "r²SCAN": -24.8, "PBEsol": -18.5, "PBEsol on the mesh": -18.5}, "axial_b_MHz": {"HSE06": 0.72, "DD-PBE0": 0.72, "r²SCAN": 0.5, "PBEsol": 0.52, "PBEsol on the mesh": 0.55}, "principal_values_in_HSE06_MHz": [-27.2, -26.6, -24.8], "axis_of_b_in_HSE06": "0.82 -0.53 0.21", "quadrupole_coupling_eQVzz/h_MHz": {"HSE06": 3.07, "DD-PBE0": 3.07, "r²SCAN": 2.94, "PBEsol": 2.97, "PBEsol on the mesh": 2.98}, "η_in_HSE06": 0.59}, {"nucleus": "¹⁴N", "count": 1, "place_Å": "-0.71 -0.41 3.32", "from_the_nearest_atom_with_the_most_spin_Å": 3.12, "neighbours": "3 Al at 1.85 to 1.87 Å and 1 Mg at 2.06 Å", "spin_on_each_atom": {"HSE06": 0.079, "DD-PBE0": 0.08, "r²SCAN": 0.096, "PBEsol": 0.114, "PBEsol on the mesh": 0.119}, "spin_in_its_sphere_in_HSE06": {"s": 0.003, "p": 0.057}, "isotropic_a_MHz": {"HSE06": 5.0, "DD-PBE0": 4.87, "r²SCAN": 7.04, "PBEsol": 3.85, "PBEsol on the mesh": 3.89}, "core's_part_of_a_in_HSE06_MHz": -4.12, "axial_b_MHz": {"HSE06": 4.23, "DD-PBE0": 4.27, "r²SCAN": 5.03, "PBEsol": 5.62, "PBEsol on the mesh": 5.86}, "principal_values_in_HSE06_MHz": [13.5, 0.78, 0.76], "axis_of_b_in_HSE06": "-0.37 -0.21 0.90", "quadrupole_coupling_eQVzz/h_MHz": {"HSE06": 0.44, "DD-PBE0": 0.44, "r²SCAN": 0.49, "PBEsol": 0.57, "PBEsol on the mesh": 0.59}, "η_in_HSE06": 0.76}, {"nucleus": "¹⁴N", "count": 2, "place_Å": "2.48 -0.49 -1.78", "from_the_nearest_atom_with_the_most_spin_Å": 3.23, "neighbours": "3 Al at 1.84 to 1.87 Å and 1 Mg at 2.01 Å", "spin_on_each_atom": {"HSE06": 0.038, "DD-PBE0": 0.039, "r²SCAN": 0.048, "PBEsol": 0.057, "PBEsol on the mesh": 0.058}, "spin_in_its_sphere_in_HSE06": {"s": 0.001, "p": 0.028}, "isotropic_a_MHz": {"HSE06": 2.19, "DD-PBE0": 2.12, "r²SCAN": 3.12, "PBEsol": 1.48, "PBEsol on the mesh": 1.6}, "core's_part_of_a_in_HSE06_MHz": -2.02, "axial_b_MHz": {"HSE06": 2.14, "DD-PBE0": 2.15, "r²SCAN": 2.56, "PBEsol": 2.85, "PBEsol on the mesh": 2.88}, "principal_values_in_HSE06_MHz": [6.46, 0.05, 0.04], "axis_of_b_in_HSE06": "-0.58 0.38 0.72", "quadrupole_coupling_eQVzz/h_MHz": {"HSE06": -0.46, "DD-PBE0": -0.46, "r²SCAN": -0.43, "PBEsol": -0.38, "PBEsol on the mesh": -0.38}, "η_in_HSE06": 0.85}, {"nucleus": "¹⁴N", "count": 2, "place_Å": "2.39 -0.43 3.24", "from_the_nearest_atom_with_the_most_spin_Å": 2.94, "neighbours": "4 Al at 1.88 to 1.90 Å", "spin_on_each_atom": {"HSE06": 0.026, "DD-PBE0": 0.026, "r²SCAN": 0.029, "PBEsol": 0.031, "PBEsol on the mesh": 0.032}, "spin_in_its_sphere_in_HSE06": {"s": 0.001, "p": 0.019}, "isotropic_a_MHz": {"HSE06": 1.32, "DD-PBE0": 1.28, "r²SCAN": 1.77, "PBEsol": 0.77, "PBEsol on the mesh": 0.69}, "core's_part_of_a_in_HSE06_MHz": -1.43, "axial_b_MHz": {"HSE06": 1.58, "DD-PBE0": 1.59, "r²SCAN": 1.73, "PBEsol": 1.74, "PBEsol on the mesh": 1.78}, "principal_values_in_HSE06_MHz": [4.49, -0.28, -0.25], "axis_of_b_in_HSE06": "0.47 -0.25 0.85", "quadrupole_coupling_eQVzz/h_MHz": {"HSE06": 0.12, "DD-PBE0": 0.12, "r²SCAN": 0.14, "PBEsol": 0.19, "PBEsol on the mesh": 0.16}, "η_in_HSE06": 0.58}, {"nucleus": "²⁷Al", "count": 1, "place_Å": "0.83 0.48 3.82", "from_the_nearest_atom_with_the_most_spin_Å": 2.95, "neighbours": "4 N at 1.85 to 1.90 Å", "spin_on_each_atom": {"HSE06": -0.004, "DD-PBE0": -0.004, "r²SCAN": -0.005, "PBEsol": -0.003, "PBEsol on the mesh": -0.003}, "spin_in_its_sphere_in_HSE06": {"p": -0.001, "d": -0.001}, "isotropic_a_MHz": {"HSE06": 3.29, "DD-PBE0": 3.36, "r²SCAN": 2.12, "PBEsol": 0.32, "PBEsol on the mesh": 1.08}, "axial_b_MHz": {"HSE06": 0.38, "DD-PBE0": 0.38, "r²SCAN": 0.35, "PBEsol": 0.34, "PBEsol on the mesh": 0.35}, "principal_values_in_HSE06_MHz": [4.05, 2.97, 2.85], "axis_of_b_in_HSE06": "-0.01 -0.01 1.00", "quadrupole_coupling_eQVzz/h_MHz": {"HSE06": -3.97, "DD-PBE0": -3.97, "r²SCAN": -3.84, "PBEsol": -3.81, "PBEsol on the mesh": -3.72}, "η_in_HSE06": 0.46}], "agreement_between_methods": {"about": "Each is against HSE06. The overlap is 1 − Σ|s − s′|/Σ(|s| + |s′|) over all atoms, and is 1 where their spins are the same. The counts and the mean are over the shells above that have a principal value of 5 MHz or more in HSE06, and the mean is of the changes' sizes, in the principal value whose axis lies nearest to that of HSE06's largest. DD-PBE0 has nearly HSE06's share of exact exchange in this host, so their agreement is little test.", "DD-PBE0": {"overlap_of_the_atoms'_spins": 1.0, "shells_with_the_same_sign_of_a": "6 of 6", "same_strongest_shell": true, "mean_change_in_the_largest_principal_value_percent": 1}, "r²SCAN": {"overlap_of_the_atoms'_spins": 0.92, "shells_with_the_same_sign_of_a": "6 of 6", "same_strongest_shell": true, "mean_change_in_the_largest_principal_value_percent": 14}, "PBEsol": {"overlap_of_the_atoms'_spins": 0.79, "shells_with_the_same_sign_of_a": "6 of 6", "same_strongest_shell": true, "mean_change_in_the_largest_principal_value_percent": 24}}, "host_crystal": {"space_group": "P6_3mc", "primitive_cell_Å": ["3.1071 0.0000 0.0000", "-1.5536 2.6908 0.0000", "0.0000 0.0000 4.9789"], "supercell_matrix": [[-4, 0, 0], [1, -2, 2], [2, 5, 0]], "nearest_image_Å": 12.4}, "run_times": ["a rough start in PBEsol or PBEsol+U, an HSE06 relaxation, and the couplings in HSE06 and then in the three other methods, and in PBEsol on a mesh, in VASP (160 atoms): 3,387 s on 16 vCPUs (AMD EPYC)."]}